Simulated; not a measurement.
{"formula": "Ba5PtN", "space_group": "C2/c", "property": "orbital make-up of the electronic states", "method": {"name": "r²SCAN, with Löwdin's projections of the states", "program": "our DFT code", "known_error": "In our tests on 61 crystals, our DFT code and VASP agreed within 0.05 eV on a centre and 1 point on a share nine times in ten, but another choice of orbitals often changes a share by 10 to 60% of itself, and typically moves a centre by 0.1 eV, or by 0.3 for an early metal's d and 0.7 for a metal's p."}, "notes": ["Our DFT code projects the states on free atoms' orbitals, made orthogonal by Löwdin's method, and our own script averages over energy, so counts and shares are approximate.", "A shell's centre is the mean energy of the middle 80% of its filled states, over all its element's atoms, and its marks are the means around their 10% and 90% points. Its count includes its share of the bonds, so a formally empty shell has one too.", "What a shell has below the lowest energy that is counted, as in the 2s bands of N, O and F, is left out, so its count can be short.", "Energies are from the Fermi level, and states are counted down to −12 eV, or −17 for Ba 5p. A shell may have gaps between its marks, so its centre is a mean and needn't be a level. Weight in a distant band can pull a mark far out, and the centre too.", "Densities of states are of both spins, and are converged to about 5%, except beside narrow peaks and in dips. Those at the Fermi level are averaged over about 0.1 eV, so beside a steep edge they take in its tail.", "The rest of the states lies in shells that aren't named, such as most elements' outer s, or in no orbital, as between the atoms. Most metals' empty p shells aren't projected on, so their neighbours' counts and shares take in part of that weight.", "The empty d shell of Ba is projected on for the shares, and not for the counts.", "The d shell of Ba is wide enough to take in part of the neighbours' states, so its weight at the Fermi level can be too high.", "These states are calculated without spin–orbit coupling, which would split Ba 5p and Pt 5d.", "The remaining notes are on the crystal's structure and ground state.", "r²SCAN can give a metal moments that are too large, or that the real one lacks, and can choose the wrong order."], "caution": "The crystal's structure or ground state is in some doubt; see the notes after the results.", "structure": {"cell": {"a": 11.915, "b": 11.62, "c": 11.854, "beta": 120}, "sites": [["Ba", "4e", 0, 0.6683, 0.25], ["Ba", "8f", 0.0957, 0.2705, 0.1553], ["Ba", "8f", 0.1757, 0.0204, 0.4258], ["Pt", "4c", 0.25, 0.25, 0], ["N", "4e", 0, 0.136, 0.25]], "relaxed_in": "r²SCAN", "starting_structure": "a calculated one from the Alexandria database"}, "values": {"filled_shells": {"Ba 5p": {"electrons_per_atom": 6.0, "centre_eV": -14.21, "lower_mark_eV": -14.7, "upper_mark_eV": -13.6}, "Pt 5d": {"electrons_per_atom": 9.6, "centre_eV": -2.88, "lower_mark_eV": -3.1, "upper_mark_eV": -2.6}, "N 2p": {"electrons_per_atom": 4.7, "centre_eV": -1.88, "lower_mark_eV": -2.4, "upper_mark_eV": -1.5}}, "states_at_the_fermi_level_per_eV_per_atom": 0.56, "mean_states_per_eV_per_atom_in_ranges_from_the_fermi_level": {"−1.5 to 0 eV": 0.48, "−0.3 to 0 eV": 0.56, "0 to 0.3 eV": 0.68, "0 to 1.5 eV": 1.14}, "shares_at_the_fermi_level_percent": {"Ba 5d": 64, "N 2p": 3, "Pt 5d": 1, "the rest": 32}, "states_at_the_fermi_level_per_eV_per_atom_of_its_element": {"Ba 5d": 0.5, "Pt 5d": 0.026, "N 2p": 0.13}}, "ground_state": {"method": "r²SCAN", "program": "our DFT code", "energy_above_hull_meV_per_atom": 77, "magnetic_order": "ferromagnetic", "kind_of_order_is_decided_in_this_method": false}, "notes_on_the_results": {"notes": ["Within 1.5 eV of the Fermi level the density of states, per eV and atom and averaged over about 0.1 eV, is highest (1.54) at +0.80 eV. Within 1.5 eV of the Fermi level it is lowest (0.23) at −1.40 eV.", "The remaining notes are on the crystal's structure and ground state.", "The magnetic order is undecided, since no order with opposed spins was tried."]}, "run_times": {"this_property": ["Our DFT code, r²SCAN single point with density of states, 2 runs (14 atoms, 5×5×5 k-mesh, 9×9×9 k-mesh for the density of states, spin-polarised): 14 to 17 min each on 16 vCPUs (AMD EPYC).", "Our DFT code, r²SCAN single point with density of states, 2 runs (14 atoms, 7×7×7 k-mesh, 9×9×9 k-mesh for the density of states, spin-polarised): 22 to 25 min each on 32 vCPUs (Intel Xeon).", "Our DFT code, r²SCAN single point with density of states, with its SCF unconverged, 2 runs (14 atoms, 7×7×7 k-mesh, 9×9×9 k-mesh for the density of states, spin-polarised): 6.9 to 7.5 min each on 16 vCPUs (AMD EPYC).", "Together these used 38 vCPU-hours.", "Of these, the runs added for the analysis of the shells (methods run: r²SCAN) used 20 vCPU-hours.", "Of these, the runs added for the analysis of the Fermi level (methods run: r²SCAN) used 17 vCPU-hours.", "A calculation may also rest on runs that weren't added for it."]}}